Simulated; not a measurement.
{"formula": "HgBeS2", "space_group": "Pmn2_1", "property": "effective masses", "method": {"name": "r²SCAN without spin–orbit coupling or phonons, as the bare bands' conductivity masses, averaged over each edge's carriers at 300 K", "program": "The DFT code and BoltzTraP2 26.3.1", "known_error": "In our tests against HSE06 with spin–orbit coupling, r²SCAN's mean masses were 8% off for the electrons of 12 semiconductors and 13% off for the holes of nine, which were mostly too light."}, "notes": ["A carrier's mass is the harmonic mean over directions.", "The distance to the next band is the least at one k-point, among the states within 0.1 eV of the edge.", "Coordinates of k are in the reciprocal axes of the conventional cell.", "The remaining notes are on the crystal's structure and ground state.", "The gap in r²SCAN is typically 20 to 30% too narrow, by our tests."], "values": {"electron_mass_mₑ": 0.27, "electron_masses_by_direction_mₑ": {"along b": 0.2, "along c": 0.31, "along a": 0.32}, "electron_density_of_states_mass_mₑ": 0.26, "effective_density_of_conduction_states_at_300_K_per_cm3": 3.3e+18, "conduction_bottom_at": "Γ", "distance_to_the_next_conduction_band_eV": 0.54, "hole_mass_mₑ": 0.92, "hole_masses_by_direction_mₑ": {"along a": 0.37, "along c": 2.3, "along b": 5.9}, "hole_density_of_states_mass_mₑ": 1.7, "effective_density_of_valence_states_at_300_K_per_cm3": 5.4e+19, "valence_top_at": "zone-boundary point k = (0, 0.5, 0)", "distance_to_the_next_valence_band_eV": 0.44}, "structure": {"cell": {"a": 3.707, "b": 7.731, "c": 5.376}, "sites": [["Hg", "2a", 0, 0.1528, 0], ["Be", "2a", 0, 0.6089, 0.0094], ["S", "2a", 0, 0.4153, 0.7267], ["S", "2a", 0, 0.8467, 0.8293]], "relaxed_in": "r²SCAN", "starting_structure": "a calculated one from the Alexandria database"}, "ground_state": {"method": "r²SCAN", "program": "dft", "energy_above_hull_meV_per_atom": 84, "magnetic_order": "none"}, "run_times": {"this_property": ["r²SCAN single point with band energies, 2 runs (8 atoms, 60 k-points): 12 s (bands at 69 k-points) and 17 s (bands at 135 k-points) on 4 vCPUs (AMD EPYC).", "r²SCAN single point with band energies, 4 runs (8 atoms, 60 k-points): from 7 s (bands at 252 k-points) to 9 s (bands at 320 k-points) on 16 vCPUs (AMD EPYC), summing to 33 s.", "BoltzTraP2, band interpolation and Boltzmann transport (8 atoms, 3 bands, 668 irreducible k-points): 25 s on 4 vCPUs (AMD EPYC).", "Together these used 12 vCPU-minutes."]}}